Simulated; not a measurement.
{"material": "amorphous Ta₅₀Bi₃₄Ti₁₆ oxide", "nominal_atomic_percent": {"Bi": 11.04, "O": 67.53, "Ta": 16.23, "Ti": 5.19}, "how_its_cells_were_made": "The learned potential PET-MAD-S 1.6 cooled 6 melts of about 101 atoms (starting temperature 4100 to 4500 K) at 91 to 99 K/ps, with its pressure corrected to DFT's, to 45% of their starting temperature, and then to 300 K in a few ps. VASP, in r²SCAN+rVV10 without spin, then relaxed each glass's atoms and volume at 0 K. Springs kept the hot anions from pairing. So fast a quench leaves more disorder than a real glass has, and the composition may really crystallise or unmix.", "cell": "Number 1 of 6. One cell's values scatter about the glass's.", "atoms_in_the_cell": {"Bi": 11, "O": 69, "Ta": 17, "Ti": 5}, "structure": {"method": "A learned potential's quench, last relaxed in r²SCAN+rVV10 by our DFT code.", "cubic_cell_side_angstrom": 11.285, "positions_angstrom": {"Bi": [[10.34, 6.53, 0.94], [1.01, 6.21, 6.2], [5.95, 3.65, 9.53], [1.35, 3.45, 3.69], [2.37, 9.88, 5.4], [9.71, 0.24, 3.65], [1.24, 0.08, 9.47], [7.69, 2.06, 6.92], [10.2, 4.03, 9.06], [4.04, 3.45, 6.29], [4.11, 8.37, 0.05]], "O": [[1.43, 1.75, 10.87], [5.81, 1.69, 5.56], [5.24, 3.69, 4.14], [7.29, 10.87, 6.57], [3.09, 7.07, 9.72], [1.01, 7.44, 1.08], [3.35, 0.62, 9.15], [7.7, 7.05, 3.04], [4.09, 10.54, 1.01], [0.81, 5.65, 3.35], [4.38, 2.1, 0.19], [0.89, 3.01, 1.6], [8.68, 0.73, 8.39], [3.22, 6.76, 2.61], [2.88, 1.21, 2.02], [10.67, 3.61, 4.99], [2.9, 6.32, 7.37], [3.02, 4.82, 4.88], [6.91, 9.32, 4.5], [4.78, 11.01, 6.78], [9.69, 5.64, 7.62], [10.25, 0.92, 10.51], [9.44, 4.69, 2.44], [7.65, 4.83, 0.46], [5.02, 6.51, 4.58], [0.29, 0.23, 1.68], [8.73, 9.61, 2.69], [10.76, 2.58, 7.68], [4.53, 9.47, 4.86], [4.48, 9.35, 9.34], [8.38, 7.62, 0.59], [7.98, 3.87, 8.46], [10.54, 7.1, 10.09], [2.57, 9.11, 7.35], [9.78, 0.71, 6.0], [5.57, 6.59, 10.89], [2.02, 2.66, 6.19], [0.09, 7.67, 7.35], [0.45, 1.3, 4.37], [6.65, 11.08, 1.23], [5.84, 1.9, 8.26], [1.99, 9.44, 2.81], [7.56, 0.69, 4.16], [6.45, 2.36, 1.85], [9.92, 3.37, 0.3], [5.22, 7.98, 7.1], [10.52, 7.84, 2.94], [7.5, 7.13, 5.88], [6.49, 11.14, 9.76], [1.62, 7.89, 4.9], [6.05, 8.43, 1.28], [8.7, 10.13, 11.04], [2.55, 4.45, 10.9], [7.75, 2.17, 10.93], [9.39, 1.62, 1.94], [0.92, 4.95, 8.54], [7.99, 3.24, 3.52], [1.84, 10.08, 11.09], [3.76, 3.93, 8.58], [1.05, 0.12, 6.97], [5.7, 5.48, 2.18], [9.77, 6.38, 4.86], [9.54, 9.44, 8.27], [3.24, 3.94, 2.22], [7.95, 7.11, 8.55], [9.44, 9.36, 5.39], [7.96, 4.46, 5.76], [5.94, 5.08, 7.74], [5.14, 0.6, 3.41]], "Ta": [[6.77, 6.47, 1.0], [2.03, 10.81, 1.54], [8.31, 3.24, 1.44], [8.96, 7.97, 4.04], [5.82, 7.94, 5.35], [9.87, 7.56, 8.47], [9.27, 4.62, 4.35], [7.65, 5.69, 7.3], [0.37, 1.65, 6.25], [7.67, 9.49, 1.18], [4.95, 11.2, 8.63], [1.45, 7.35, 2.9], [4.23, 5.2, 3.33], [2.7, 2.85, 0.67], [5.93, 11.01, 5.05], [8.3, 0.53, 10.19], [2.61, 5.27, 9.16]], "Ti": [[10.92, 1.82, 0.71], [6.4, 2.29, 3.72], [5.03, 0.74, 1.49], [9.06, 10.48, 6.82], [3.66, 7.97, 8.09]]}}, "density": {"method": "The volume that VASP's r²SCAN+rVV10 gave after the learned potential's quench.", "known_error": "It was 4% from the measured density (root mean square) in 45 oxide glasses and dense films.", "g_per_cm3": 7.76}, "thermal_conductivity": {"method": "Calculated by the harmonic theory of Allen and Feldman, in r²SCAN+rVV10 without spin, by our plane-wave PAW DFT code. That relaxed the cell's atoms again at its volume, to 0.003 eV/Å, and found its force constants by perturbation theory, at 500 eV and Γ. They were interpolated to 4×4×4 wavevectors, with the long-ranged forces of the Born charges. A mode's diffusivity sums its couplings to the others by the heat flux, and we gave that sum's delta function a Gaussian's standard deviation of 1 meV, which is four spacings of the lower half of the modes. The modes have Bose–Einstein statistics, and the structure is frozen at every temperature. Anharmonicity, the long free paths of sound waves, any electrons' heat and a film's interfaces are left out.", "known_error": "It usually reads low, and it failed its check on films. For about 55 bulk oxide glasses at room temperature, it gave a median 0.8 of the measured value, and 0.65 to 1.1 for eight in ten. About a quarter of those were measured as diffusivities, which we multiplied by our own heat capacities. For 19 oxide and nitride films the median was 0.8 too, but that range was 0.5 to 1.6, and it predicted the changes between one laboratory's films no better than assuming none. In–Zn and In–Ga–Zn oxides read 0.45 to 0.75, and no oxide of Hf or Zr could be checked. Other temperatures are nearly unchecked, and the cold values can be much lower still, as Si₃N₄'s was at 100 K.", "cautions": ["Some of these results are doubtful; see the notes after them."], "at_300_k_w_per_m_k": 0.698, "along_x_y_and_z_at_300_k_w_per_m_k": [0.729, 0.724, 0.641], "by_temperature_w_per_m_k": {"100 K": 0.362, "150 K": 0.49, "200 K": 0.583, "250 K": 0.65, "300 K": 0.698, "400 K": 0.759, "500 K": 0.793, "600 K": 0.813}, "notes_on_the_results": {"cautions": ["In this cell, some interpolated modes away from Γ are imaginary, and are left out."]}}, "dielectric_response": {"method": "Perturbation theory in r²SCAN+rVV10 by our DFT code, on a shifted 2×2×2 mesh, with the ions' part from the harmonic modes at Γ. One soft mode can dominate that part in a cell.", "known_error": "These weren't themselves checked against measurements. In 356 oxide cells both constants were a median 2% above those of a method in VASP, whose static constant erred by about 25% against measured oxides. That one was 1.6 to 1.8 times too high for five of nine films with much La or Zr, and only 0.4 to 0.6 of the four highest measured constants, those of Nb₂O₅, SrTa₂O₆, LaLuO₃ and a bismuth borate.", "electronic_dielectric_constant": 4.91, "static_dielectric_constant": 34.8, "mean_born_charges_e": {"Bi": 4.56, "O": -2.61, "Ta": 6.17, "Ti": 5.03}}, "run_times": ["r²SCAN+rVV10 relaxation, perturbation theory with a field and Allen–Feldman sums in our DFT code (102 atoms): 772 s on 16 vCPUs (AMD EPYC)."]}